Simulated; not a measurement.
{"formula": "C10H19N2O5P", "space_group": "P-1", "property": "relaxed structure and formation energy", "method": {"name": "r²SCAN+rVV10", "program": "dft", "known_error": "On molecular and organic crystals with hydrogen in our tests, none with a Hubbard U, it put 14 formation energies 0.1 eV per atom below their measured enthalpies, and made volumes 5% too small, on average. Its competing phases and elements may have used any of our builds. Put on one zero, their energies agreed within 0.13 meV per atom in nine of ten, but about one magnetic run in fifty ended in another state."}, "notes": ["The hull is built from a list of measured and predicted phases of these elements, in the same method. Most of those were relaxed by a learned potential and then loosely by DFT, which in a few left the potential's cell as it was.", "The formation energy leaves out zero-point energy, which matters with so much hydrogen, and in our tests those of compounds rich in N–H bonds lay 0.06 to 0.19 eV per atom below their measured enthalpies.", "The cohesive energy is relative to free atoms, and not to free molecules.", "An organic compound can lie far above the hull and still keep, since its bonds change only over high barriers.", "The groups are judged by their atoms' distances, and leave out bonds to metals.", "A label such as C1 counts that element's sites, in the structure's order.", "The formation energy is relative to graphite, H₂ molecules, black P (measured enthalpies usually start from red P or else from white P, which lies higher), O₂ molecules and N₂ molecules.", "Our list of phases has no other structure of this formula, so none was compared.", "In a crystal of molecules, the gap in r²SCAN+rVV10 was typically 35 to 45% narrower than by G₀W₀ in our tests."], "caution": "Some of these results are doubtful; see the notes after them.", "structure": {"cell": {"a": 8.541, "b": 8.64, "c": 9.602, "alpha": 98.88, "beta": 103.17, "gamma": 113.9}, "sites": [["C", "2i", 0.048, 0.1902, 0.4011], ["C", "2i", 0.0802, 0.7304, 0.6228], ["C", "2i", 0.1819, 0.2699, 0.5575], ["C", "2i", 0.1864, 0.0966, 0.2304], ["C", "2i", 0.2766, 0.8865, 0.228], ["C", "2i", 0.275, 0.938, 0.0837], ["C", "2i", 0.2394, 0.7997, 0.5682], ["C", "2i", 0.2667, 0.8392, 0.7326], ["C", "2i", 0.347, 0.4438, 0.5997], ["C", "2i", 0.3655, 0.2772, 0.5952], ["H", "2i", 0.0319, 0.9514, 0.6157], ["H", "2i", 0.0089, 0.5077, 0.8696], ["H", "2i", 0.0179, 0.5904, 0.614], ["H", "2i", 0.1154, 0.2479, 0.6414], ["H", "2i", 0.1397, 0.3052, 0.2295], ["H", "2i", 0.21, 0.7464, 0.216], ["H", "2i", 0.161, 0.8381, -0.0113], ["H", "2i", 0.2617, 0.1833, 0.0532], ["H", "2i", 0.2544, 0.9067, 0.5181], ["H", "2i", 0.3011, 0.9731, 0.7896], ["H", "2i", 0.375, 0.5041, 0.5116], ["H", "2i", 0.2801, 0.7066, 0.5194], ["H", "2i", 0.385, 0.5343, 0.7072], ["H", "2i", 0.3243, 0.7722, 0.7978], ["H", "2i", 0.4128, 0.9491, 0.3083], ["H", "2i", 0.4069, 0.2317, 0.5051], ["H", "2i", 0.4003, 0.9648, 0.06], ["H", "2i", 0.4178, 0.2549, 0.6997], ["H", "2i", 0.5212, 0.6526, 0.0474], ["P", "2i", 0.2326, 0.4658, -0.0086], ["O", "2i", 0.1443, 0.443, 0.1123], ["O", "2i", 0.0993, 0.4679, 0.8492], ["O", "2i", 0.1734, 0.9644, 0.2885], ["O", "2i", 0.2884, 0.3252, 0.9465], ["O", "2i", 0.4021, 0.6539, 0.0426], ["N", "2i", 0.1343, 0.2097, 0.2841], ["N", "2i", 0.2551, 0.0984, 0.1199]], "relaxed_in": "r²SCAN+rVV10", "before_relaxation": {"source": "a measured one from the Crystallography Open Database", "space_group": "P-1", "cell": {"a": 8.321, "b": 8.961, "c": 9.881, "alpha": 97.07, "beta": 101.47, "gamma": 108.36}, "sites": [["C", "2i", 0.0272, 0.1836, 0.3956], ["C", "2i", 0.1144, 0.7449, 0.6315], ["C", "2i", 0.156, 0.2629, 0.5366], ["C", "2i", 0.1645, 0.0811, 0.2257], ["C", "2i", 0.2392, 0.8603, 0.2175], ["C", "2i", 0.2619, 0.9257, 0.0863], ["C", "2i", 0.2731, 0.8127, 0.5782], ["C", "2i", 0.2858, 0.8407, 0.7322], ["C", "2i", 0.3054, 0.4134, 0.5545], ["C", "2i", 0.3388, 0.2615, 0.5689], ["H", "2i", 0.0283, 0.93, 0.603], ["H", "2i", 0.06, 0.509, 0.882], ["H", "2i", 0.0748, 0.6289, 0.6276], ["H", "2i", 0.103, 0.2559, 0.6169], ["H", "2i", 0.12, 0.27, 0.2336], ["H", "2i", 0.1697, 0.7468, 0.1939], ["H", "2i", 0.1752, 0.8558, 0.0031], ["H", "2i", 0.256, 0.154, 0.073], ["H", "2i", 0.28, 0.9025, 0.5312], ["H", "2i", 0.3005, 0.9477, 0.7788], ["H", "2i", 0.323, 0.4561, 0.4709], ["H", "2i", 0.3251, 0.7387, 0.5415], ["H", "2i", 0.3353, 0.4937, 0.6395], ["H", "2i", 0.3456, 0.784, 0.7891], ["H", "2i", 0.3517, 0.8758, 0.2795], ["H", "2i", 0.3761, 0.2118, 0.4939], ["H", "2i", 0.3781, 0.9417, 0.0729], ["H", "2i", 0.3884, 0.2494, 0.6626], ["H", "2i", 0.478, 0.633, 0.058], ["P", "2i", 0.2407, 0.4573, 0.0174], ["O", "2i", 0.1225, 0.4248, 0.1158], ["O", "2i", 0.1368, 0.4738, 0.8731], ["O", "2i", 0.1483, 0.9534, 0.2837], ["O", "2i", 0.3192, 0.3308, 0.987], ["O", "2i", 0.3877, 0.6238, 0.0817], ["N", "2i", 0.1107, 0.1927, 0.2769], ["N", "2i", 0.235, 0.0778, 0.1188]]}}, "values": {"formation_energy_eV_per_atom": -0.455, "energy_above_hull_meV_per_atom": 175, "cohesive_energy_eV_per_atom": 4.48, "band_gap_eV": 5.7, "gap_is_direct": false, "least_direct_gap_eV": 5.73, "density_g_per_cm3": 1.52, "volume_Å3_per_atom": 8.19, "magnetic_order": "none", "covalent_groups_of_non_metals_per_formula_unit": {"C10H17N2O": 1, "H2PO4": 1}, "dimensions_of_bonding": 0, "is_polar": false, "nearest_neighbours_Å": {"H–O": 1.01, "H–N": 1.03, "C–H": 1.08, "C–N": 1.31, "C–O": 1.32, "P–O": 1.51}, "neighbours": {"C1": "1 H at 1.10 Å, 1 N at 1.47 Å and 2 C at 1.50 and 1.52 Å", "C2 and C3": "1 H at 1.08 to 1.09 Å and 3 C at 1.50 to 1.52 Å", "C4": "2 N at 1.31 and 1.32 Å and 1 O at 1.32 Å", "C5": "2 H at 1.08 and 1.09 Å (111° apart), 1 O at 1.47 Å and 1 C at 1.52 Å (O–C–C 103°)", "C6": "2 H at 1.09 Å (109° apart), 1 N at 1.46 Å and 1 C at 1.52 Å (N–C–C 100°)", "C7, C8, C9 and C10": "2 H at 1.08 to 1.09 Å (115 to 116° apart) and 2 C at 1.50 to 1.51 Å (C–C–C 60°)", "H1, H3, H4, H6, H7, H9, H10, H11, H12, H13, H14, H15, H16, H17 and H18": "1 C at 1.08 to 1.10 Å", "H2 and H19": "1 O at 1.01 Å, facing 1 O at 1.54 to 1.57 Å (O–H···O 173 to 175°)", "H5": "1 N at 1.03 Å, facing 1 O at 1.76 Å (N–H···O 171°)", "H8": "1 N at 1.04 Å, facing 1 O at 1.69 Å (N–H···O 176°)", "P": "4 O at 1.51 to 1.58 Å", "O1 and O4": "1 P at 1.51 to 1.52 Å", "O2 and O5": "1 H at 1.01 Å and 1 P at 1.57 to 1.58 Å", "O3": "2 C at 1.32 and 1.47 Å (107° apart)", "N1": "1 H at 1.03 Å and 2 C at 1.31 and 1.47 Å (C–N–C 123°)", "N2": "1 H at 1.04 Å and 2 C at 1.32 and 1.46 Å (C–N–C 109°)"}, "lowest_mixture_of_other_formulas": [{"formula": "(NH4)2HPO4", "space_group": "P2_1/c", "share_of_atoms": 0.432, "formation_energy_eV_per_atom": -1.097, "structure_is_from": "the Materials Project"}, {"formula": "CH4", "space_group": "I-43m", "share_of_atoms": 0.27, "formation_energy_eV_per_atom": -0.258, "structure_is_from": "the Materials Project"}, {"formula": "C", "share_of_atoms": 0.216}, {"formula": "H2O", "space_group": "R-3", "share_of_atoms": 0.081, "formation_energy_eV_per_atom": -1.067, "structure_is_from": "the Materials Project"}], "energy_above_that_mixture_meV_per_atom": 175}, "measured": ["Measured at an unlisted temperature: a = 8.321 Å, b = 8.961 Å, c = 9.881 Å, α = 97.07°, β = 101.47° and γ = 108.36° (Acta Crystallographica E, 2005; COD 2205028). The relaxed volume is 9.7% smaller. In the measured cell, the relaxed fractional coordinates put the farthest atom 0.70 Å from its measured place."], "notes_on_the_results": {"notes": ["DFT reaches this structure both by itself and after a learned potential has taken the relaxation's first steps. No distortion of lower symmetry was looked for, except any that an order of spins or orbitals brings, so the crystal may be unstable against one.", "The crystal's relaxation moved far from the starting structure.", "Its volume ends 10% smaller than in the measured structure from which it began. The calculation leaves out thermal and zero-point expansion.", "The strongest bonds, judged by their lengths, form separate C₁₀H₁₇ON₂ and H₂PO₄ groups, and the shortest contact between those is H–O at 1.54 Å. That joins two of one kind of part, and not parts of different kinds. Between atoms other than H it is O–O at 2.55 Å.", "No moments survive from a start with parallel spins.", "The band gap is indirect, from the zone-boundary point k = (0, 0.5, 0) to the zone-boundary point k = (0, 0, 0.5). The least direct gap lies at the zone-boundary point k = (0, 0.5, 0). Here k is in the reciprocal axes of the conventional cell."]}, "run_times": {"relaxation_and_ground_state": ["The learned potential PET-MAD, first guess at the structure, which DFT may not use (74 atoms): 35 s on 4 vCPUs (Intel Xeon).", "r²SCAN+rVV10 single point, 2 runs (74 atoms, 18 k-points, spin-polarised): 12 to 16 s each on 16 vCPUs (AMD EPYC).", "r²SCAN+rVV10 relaxation, 5 runs (74 atoms): from 9 s (18 k-points, 2 steps) to 55 s (18 k-points, 18 steps) on 16 vCPUs (AMD EPYC), summing to 2.5 min.", "r²SCAN+rVV10 single point with band energies, 2 runs (74 atoms, 18 k-points): 11 s (bands at 14 k-points) and 24 s (bands at 78 k-points) on 16 vCPUs (AMD EPYC).", "Together these used 58 vCPU-minutes."]}}